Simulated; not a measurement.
{"title": "Co-reactant's ligand exchange, on β-Si₃N₄(0001) with 6.0 NH₂ and 6.0 NH per nm²: first SiHCl₃ binds at N–H and loses Cl as HCl; and in this step NH₃ replaces the grafted group's Cl with NH₂, releasing HCl", "sort": "co-reactant's ligand exchange", "process": "Steps of this sort occur in a co-reactant's half-cycle of atomic layer deposition. These molecules and this surface are one of many combinations that were calculated for comparison, and need not be a working process.", "equation": "N–SiHCl₂* + NH₃ → N–SiHCl(NH₂)* + HCl", "notation": "A star marks what is bound to the surface. The atoms before a grafted atom count the surface's hydrogens that its ligands have taken, and it may be bonded to more.", "surface": "β-Si₃N₄(0001) with 6.0 NH₂ and 6.0 NH per nm², carrying the product of N–H* + SiHCl₃ → N–SiHCl₂* + HCl. Its Si atom is bonded to one NH of the face's own", "molecules": ["SiHCl₃, trichlorosilane (TCS)", "NH₃, ammonia", "HCl, hydrogen chloride"], "series": [{"series": "on several surfaces: first SiHCl₃ binds at X–H and loses Cl as HCl; and in this step NH₃ replaces the grafted group's Cl with NH₂, releasing HCl", "what_changes": "the surface", "here": "β-Si₃N₄(0001) with 6.0 NH₂ and 6.0 NH per nm²"}, {"series": "on β-Si₃N₄(0001) with 6.0 NH₂ and 6.0 NH per nm²: first SiHL₃ binds at N–H and loses L as HL; and in this step NH₃ replaces the grafted group's L with NH₂, releasing HL", "what_changes": "the ligand L", "here": "Cl"}, {"series": "on β-Si₃N₄(0001) with 6.0 NH₂ and 6.0 NH per nm²: first a precursor of Si binds at N–H and loses Cl as HCl; and in this step NH₃ replaces the grafted group's Cl with NH₂, releasing HCl", "what_changes": "the rest of the precursor", "here": "SiHCl₃"}, {"series": "on β-Si₃N₄(0001) with 6.0 NH₂ and 6.0 NH per nm²: first SiHCl₃ binds at N–H and loses Cl as HCl; and in this step HY replaces the grafted group's Cl with Y, releasing HCl", "what_changes": "the molecule HY", "here": "NH₃"}, {"series": "on β-Si₃N₄(0001) with 6.0 NH₂ and 6.0 NH per nm²: first SiHCl₃ binds at N–H and loses Cl as HCl; and in this step NH₃ replaces the grafted group's Cl with NH₂, releasing HCl, with or without a helper, whose own adsorption counts in energies from the gas", "what_changes": "the helping molecule", "here": "none"}], "method": {"slab": "The slab was cut from the bulk crystal, with five atomic planes. Its lowest layers are held at the bulk's places, and their cut bonds are capped with H. Its top was annealed with the learned potential PET-MAD-S 1.6, and r²SCAN+rVV10 then chose among several forms. The cell has r²SCAN+rVV10's own lattice constants. The crystal's own narrow channels run straight through the slab, to its held back. For this record DFT relaxed all but the 60 held atoms of the slab's 162 (Si₄₆N₆₉H₄₅Cl₂), in a periodic cell of 13.16 by 13.16 Å at 120° (1.50 nm²) that is 25 Å high.", "dft": "Plane-wave PAW DFT in our DFT code, with a cutoff of 510 eV (around which the plane waves fade out), the Γ point alone, Gaussian smearing of 0.01 eV and a dipole correction. Each gas is one molecule in a box, at the same cutoff. Structures were converged on r²SCAN+rVV10's own forces, to 0.03 eV/Å unless a doubt says otherwise, by our optimiser, in which a learned potential only chooses the next point. Each energy is then a single point with a search for lower electronic states, magnetic ones included. The values in HSE06-D3(BJ), rev-vdW-DF2, RPBE and ωB97M-V are such single points on r²SCAN+rVV10's structures, and not those methods' own minima or saddles. RPBE has no dispersion term, so can put a state that dispersion binds, as it does a large adsorbed molecule, far too high.", "search": "Paths were searched with the potential PET-MAD (PET-MAD-S 1.6, learned from r²SCAN without spin), with D3(BJ) added. From 8 choices of reacting atoms it relaxed 330 poses with the bonds half made, tried to climb from 53 of them to saddles, and drove the bonds from 30 other starts, and found 34 paths, repeats included. The choices were of these sorts: at the grafted Si, with the molecule's hydrogen going straight to the Cl; at the grafted Si, with the proton brought to an NH bonded to two Si; at the grafted Si, with the proton brought to an NH₂ bonded to one Si. A second learned potential made 180 further searches for saddles and relaxed 200 poses of the adsorbed gas. 8 of the lowest paths were then tried in DFT. The record gives one that runs downhill from the gas if there is one, and otherwise the lowest, preferring those without side reactions. Each saddle has a negative curvature in DFT, and was followed down on both sides. A lower path, or another reaction altogether, may exist. Any barrier between the gas and the path's start wasn't searched for in DFT.", "clusters": "A value “on a cluster” is the slab's in ωB97M-V, plus the named method's less ωB97M-V's on H6Cl2N2Si, which is cut from each structure around the reacting atoms, with H on its 1 cut bonds. A gas is its own cluster. Those runs are our DFT code's, all-electron and scalar-relativistic, with the functionals in x2c-TZVPPall with added diffuse functions, and with no counterpoise correction. CCSD(T) is on restricted Hartree–Fock orbitals, with a frozen core and frozen natural orbitals, in x2c-TZVPPall, and MP2 adds the step to x2c-QZVPPall with diffuse functions, without extrapolating. Whatever the cluster leaves out, such as most of a molecule's binding by dispersion, stays the hybrid's. As a test of the cut, the change from r²SCAN+rVV10 to ωB97M-V in the barrier differs by 0.02 eV between cluster and slab, or 4% of that value.", "zero_point_terms": "They are harmonic, from the vibrations of 10 atoms at and around the reacting bonds, with all the others held. Each is for r²SCAN+rVV10's own states, and needn't suit a method whose value is between others.", "warnings": "The optimiser's points go through the program's interface for dynamics, which can warn of a trajectory's energy whenever the search jumps to an unrelated structure. A real change of electronic state at a given structure shows against its single point, and is then listed as a doubt."}, "known_errors": ["This sort of step missed our check against measurements. Against 4 measured apparent activation energies, of silanes with silica's OH and of water with Al–CH₃, with zero-point terms added, r²SCAN+rVV10 was off by 0.27 eV on average (31% of their mean size), and too low in 2. On the same structures the error was 0.26 eV (30%) in HSE06-D3(BJ), 0.28 eV (33%) in rev-vdW-DF2, 0.48 eV (56%) in RPBE. Of 5 differences over 0.3 eV between those cases, r²SCAN+rVV10 had the right sign in 3, and was off by 0.45 eV (55%) on average. One reference was measured in supercritical CO₂, and one is our slope through two measured rates. No barrier of a metal precursor, or on a nitride, was checked. As a rough test of energies, one molecule's ligand exchanges in r²SCAN+rVV10 released this share of a whole cycle's measured heat, which includes the film's condensation: 72% for Al₂O₃.", "In 97 random steps of this kind, searched with one potential, a second search with twice the tries found a path more than 0.1 eV lower, or one with no barrier, in 16, where barriers averaged 0.9 eV. Three slower ones hadn't ended, and neither search can find a mechanism that wasn't among its routes.", "On our structures, mostly of non-metals, VASP's single points repeated 133 of r²SCAN+rVV10's barriers to 0.008 eV on average (1% of their mean size), and 159 reaction energies to 0.012 eV (1%). A finer k-mesh moved such values by under 0.01 eV on average (under 1%), and by 0.17 eV at most.", "Energies are electronic ones, extrapolated to no smearing, with no zero-point, thermal or entropy terms and no spin–orbit coupling. They hold for this slab and coverage, and the slab's size wasn't varied for this case."], "reacting_bonds": {"site_and_mechanism": "at the grafted Si, with the molecule's hydrogen going straight to the Cl", "bonds_to_form": ["Si159–N163"], "bonds_to_break": ["N163–H164", "Si159–Cl161"], "pairs_that_the_search_drew_together": ["H164–Cl161"]}, "outcome": "Three saddles were found on the path. The path's largest rise is from the adsorbed complex to the products apart.", "values": [{"quantity": "barrier", "definition": "The energy of saddle 3 less that of the adsorbed complex. It's the path's largest rise from a minimum to a later saddle. The path itself starts 0.13 eV above the latter, and no barrier between those two was calculated. In RPBE, another of the path's saddles or minima gives a larger value, which is the one given.", "eV": {"r²SCAN+rVV10": 0.46, "CCSD(T) on a cluster": 0.52, "HSE06-D3(BJ)": 0.49, "rev-vdW-DF2": 0.41, "RPBE": 0.32, "ωB97M-V": 0.54}, "agreement": "The slab's 4 methods with dispersion span 0.13 eV, or 28% of r²SCAN+rVV10's value.", "zero_point_term_to_add_eV": {"r²SCAN+rVV10": -0.2}}, {"quantity": "saddle's energy from the gas", "definition": "The energy of saddle 3 less that of the reactants apart. It's negative where the saddle lies below the gas's level. In RPBE, another of the path's saddles or minima gives a larger value, which is the one given.", "eV": {"r²SCAN+rVV10": 0.02, "CCSD(T) on a cluster": 0.18, "HSE06-D3(BJ)": 0.06, "rev-vdW-DF2": 0.05, "RPBE": 0.58, "ωB97M-V": 0.17}, "agreement": "The slab's 4 methods with dispersion agree on the sign, and span 0.15 eV.", "zero_point_term_to_add_eV": {"r²SCAN+rVV10": -0.03}}, {"quantity": "largest rise", "definition": "Each method's own largest rise from one state to a later one, between the reactants and the products, among the states that it calculated. In r²SCAN+rVV10 it's from the adsorbed complex to the products apart.", "eV": {"r²SCAN+rVV10": 0.92, "CCSD(T) on a cluster": 0.77, "HSE06-D3(BJ)": 0.94, "rev-vdW-DF2": 0.83, "RPBE": 0.58, "ωB97M-V": 0.82}, "agreement": "The slab's 4 methods with dispersion span 0.12 eV, or 13% of r²SCAN+rVV10's value.", "zero_point_term_to_add_eV": {"r²SCAN+rVV10": -0.25}}, {"quantity": "adsorption energy", "definition": "The energy of the adsorbed complex less that of the reactants apart. It's negative where the gas binds. In that state Si159–N163 formed already, though none of the step's bonds has parted. Only places near the reacting sites were searched.", "eV": {"r²SCAN+rVV10": -0.43, "CCSD(T) on a cluster": -0.34, "HSE06-D3(BJ)": -0.43, "rev-vdW-DF2": -0.35, "RPBE": 0.26, "ωB97M-V": -0.37}, "agreement": "The slab's 4 methods with dispersion agree on the sign, and span 0.08 eV, or 19% of r²SCAN+rVV10's value. RPBE, without dispersion, has the opposite sign to r²SCAN+rVV10.", "zero_point_term_to_add_eV": {"r²SCAN+rVV10": 0.17}}, {"quantity": "reaction energy", "definition": "The energy of the products apart less that of the reactants apart. It's negative where the step releases energy. The surface after was relaxed from this path's end, and may not be in its lowest form.", "eV": {"r²SCAN+rVV10": 0.48, "CCSD(T) on a cluster": 0.43, "HSE06-D3(BJ)": 0.51, "rev-vdW-DF2": 0.47, "RPBE": 0.52, "ωB97M-V": 0.45}, "agreement": "The slab's 4 methods with dispersion agree on the sign, and span 0.06 eV, or 12% of r²SCAN+rVV10's value. RPBE, without dispersion, has the same sign as r²SCAN+rVV10.", "zero_point_term_to_add_eV": {"r²SCAN+rVV10": -0.08}}, {"quantity": "reaction energy to the lowest product found", "definition": "The same equation's energy, to the lowest product of a separate search over sites and conformers, which a learned potential proposed and DFT relaxed. No path to that product was calculated. This case's series take this value. Its route or site, before it relaxed: at the grafted Si, with the molecule's hydrogen going straight to the Cl. In it Si159 is bonded to H160, N134, N163 and Cl162; N163 is bonded to H166, H165 and Si159.", "eV": {"r²SCAN+rVV10": 0.42, "HSE06-D3(BJ)": 0.45, "rev-vdW-DF2": 0.41, "RPBE": 0.46, "ωB97M-V": 0.39}, "agreement": "The slab's 4 methods with dispersion agree on the sign, and span 0.06 eV, or 14% of r²SCAN+rVV10's value. RPBE, without dispersion, has the same sign as r²SCAN+rVV10."}, {"quantity": "reaction energy before anything leaves", "definition": "The energy of the path's end less that of the reactants apart.", "eV": {"r²SCAN+rVV10": 0.02, "CCSD(T) on a cluster": 0.14, "HSE06-D3(BJ)": 0.05, "rev-vdW-DF2": 0.04, "RPBE": 0.36, "ωB97M-V": 0.14}, "agreement": "The slab's 4 methods with dispersion agree on the sign, and span 0.12 eV.", "zero_point_term_to_add_eV": {"r²SCAN+rVV10": -0.01}}, {"quantity": "desorption energy of what leaves", "definition": "The energy of the products apart less that of the path's end. It includes the surface's relaxation afterwards, and no barrier to it was searched for.", "eV": {"r²SCAN+rVV10": 0.46, "CCSD(T) on a cluster": 0.29, "HSE06-D3(BJ)": 0.46, "rev-vdW-DF2": 0.43, "RPBE": 0.16, "ωB97M-V": 0.31}, "agreement": "The slab's 4 methods with dispersion agree on the sign, and span 0.15 eV, or 33% of r²SCAN+rVV10's value. RPBE, without dispersion, has the same sign as r²SCAN+rVV10.", "zero_point_term_to_add_eV": {"r²SCAN+rVV10": -0.06}}], "rate_constants": {"about": "log₁₀ of rates in s⁻¹ over one saddle at one site, by harmonic transition-state theory. Each takes its method's energies, and r²SCAN+rVV10's quantum vibrations of the atoms that the zero-point terms cover, with those under 50 cm⁻¹ raised to that. The spread is that of the methods with dispersion. It isn't the whole error, since tunnelling, other paths, anharmonic motion and the other atoms' entropy are left out. None is given where a barrier is too low for the theory, or from a molecule that the method binds by under 3kT. They haven't been checked against measurements, and aren't rates of growth or etching.", "tables": [{"of": "From the gas over saddle 3. It's for a free site and an ideal gas at 1 Torr, and holds while adsorbed molecules mostly desorb again. None is given where they would mostly fill the site. In RPBE another saddle or minimum gives a larger rise, so there the step is probably slower. The products lie above this saddle, so the whole step can be far slower.", "rates": [{"celsius": 100, "log10_per_second": {"r²SCAN+rVV10": 2.4, "CCSD(T) on a cluster": 0.2, "HSE06-D3(BJ)": 1.9, "rev-vdW-DF2": 2.0, "RPBE": -2.7, "ωB97M-V": 0.4}, "spread_in_decades": 2.2}, {"celsius": 200, "log10_per_second": {"r²SCAN+rVV10": 2.3, "CCSD(T) on a cluster": 0.6, "HSE06-D3(BJ)": 1.9, "rev-vdW-DF2": 2.0, "RPBE": -1.7, "ωB97M-V": 0.7}, "spread_in_decades": 1.7}, {"celsius": 300, "log10_per_second": {"r²SCAN+rVV10": 2.3, "CCSD(T) on a cluster": 0.9, "HSE06-D3(BJ)": 2.0, "rev-vdW-DF2": 2.0, "RPBE": -1.0, "ωB97M-V": 1.0}, "spread_in_decades": 1.4}, {"celsius": 400, "log10_per_second": {"r²SCAN+rVV10": 2.3, "CCSD(T) on a cluster": 1.1, "HSE06-D3(BJ)": 2.0, "rev-vdW-DF2": 2.1, "RPBE": -0.5, "ωB97M-V": 1.2}, "spread_in_decades": 1.2}]}, {"of": "From the adsorbed complex over saddle 3. The molecule can desorb instead, so this doesn't rank gases by how readily they react. In RPBE another saddle or minimum gives a larger rise, so there the step is probably slower. The products lie above this saddle, so the whole step can be far slower.", "rates": [{"celsius": 100, "log10_per_second": {"r²SCAN+rVV10": 10.1, "CCSD(T) on a cluster": 9.2, "HSE06-D3(BJ)": 9.6, "rev-vdW-DF2": 10.8, "RPBE": null, "ωB97M-V": 8.9}, "spread_in_decades": 1.9}, {"celsius": 200, "log10_per_second": {"r²SCAN+rVV10": 10.9, "CCSD(T) on a cluster": 10.2, "HSE06-D3(BJ)": 10.6, "rev-vdW-DF2": 11.5, "RPBE": null, "ωB97M-V": 10.0}, "spread_in_decades": 1.5}, {"celsius": 300, "log10_per_second": {"r²SCAN+rVV10": 11.5, "CCSD(T) on a cluster": 10.9, "HSE06-D3(BJ)": 11.2, "rev-vdW-DF2": 11.9, "RPBE": null, "ωB97M-V": 10.7}, "spread_in_decades": 1.2}, {"celsius": 400, "log10_per_second": {"r²SCAN+rVV10": 11.9, "CCSD(T) on a cluster": null, "HSE06-D3(BJ)": 11.6, "rev-vdW-DF2": null, "RPBE": null, "ωB97M-V": 11.2}}]}]}, "notes": ["Where two minima follow each other on the path, the saddle between them wasn't located. They can differ in conformation or in bonding."], "states": {"about": "All of these are r²SCAN+rVV10's, unless a key names another method. An atom's number is its place in the cell, and a bonded neighbour is any atom within about 1.3 times the sum of the covalent radii, which at a saddle can be a mere contact. Energies count from the surface before the step, with any arriving gas far away. An imaginary wavenumber is from DFT's curvature along a direction that the optimiser's model gave, so its size is a lower limit. Stiff vibrations are the harmonic ones above 1300 cm⁻¹, of the atoms around the reacting bonds alone. A slab's gap and edges are those of the whole thin slab at its k-points, surface states and underside included, so they aren't the material's own. Where a molecule has no bound empty level, its LUMO is a state of its box. The dipole is the whole cell's, and is positive where its positive end is on top.", "in_order": [{"state": "the surface before the step", "is": "a minimum", "lengths_Å": {"Si159–Cl161": 2.07}, "stiff_vibrations_per_cm": [2260, 3221], "bonded_neighbours_Å": {"Si159": "H160 1.47, N134 1.67, Cl162 2.05, Cl161 2.07", "Cl161": "Si159 2.07"}, "bader_charges_e": {"Si159": 3.03, "Cl161": -0.8}, "gap_eV": {"r²SCAN+rVV10": 4.06, "HSE06-D3(BJ)": 4.57}, "band_edges_from_the_vacuum_eV": {"r²SCAN+rVV10": {"highest_filled": -4.85, "lowest_empty": -0.79}, "HSE06-D3(BJ)": {"highest_filled": -5.44, "lowest_empty": -0.88}}, "dipole_e_Å": 0.26}, {"state": "the arriving gas", "is": "a molecule of NH₃", "lengths_Å": {"N163–H164": 1.01}, "stiff_vibrations_per_cm": [1669, 1671, 3472, 3592, 3593], "bonded_neighbours_Å": {"N163": "H165 1.01, H164 1.01, H166 1.01", "H164": "N163 1.01"}, "bader_charges_e": {"N163": -1.05, "H164": 0.35}, "homo_lumo_gap_eV": {"r²SCAN+rVV10": 6.23, "HSE06-D3(BJ)": 6.76}}, {"state": "the adsorbed complex", "is": "a minimum off the path, the lowest that was found with the gas whole, which may lie at another site", "energy_eV": -0.43, "lengths_Å": {"N163–H164": 1.02, "N163–Si159": 2.04, "H166–N150": 2.0}, "bonded_neighbours_Å": {"N150": "H153 1.01, H156 1.02, Si91 1.74", "Si159": "H160 1.48, N134 1.71, N163 2.04, Cl161 2.12, Cl162 2.21", "N163": "H165 1.02, H164 1.02, H166 1.04, Si159 2.04", "H164": "N163 1.02", "H166": "N163 1.04"}, "bader_charges_e": {"N150": -1.57, "Si159": 3.03, "N163": -1.27, "H164": 0.42, "H166": 0.46, "sum over the atoms from the gas": 0.0}, "gap_eV": {"r²SCAN+rVV10": 4.05, "HSE06-D3(BJ)": 4.58}, "dipole_e_Å": 0.11}, {"state": "the path's start", "is": "a minimum", "energy_eV": -0.31, "lengths_Å": {"Si159–N163": 5.25, "N163–H164": 1.02, "Si159–Cl161": 2.07, "H164–Cl161": 4.93}}, {"state": "saddle 1", "is": "a saddle", "energy_eV": -0.06, "lengths_Å": {"Si159–N163": 2.75, "N163–H164": 1.01, "Si159–Cl161": 2.08, "H164–Cl161": 3.12}, "angles_deg": {"H164–N163–Si159": 113, "Cl161–Si159–N163": 77}, "imaginary_wavenumber_per_cm": 86, "stiff_vibrations_per_cm": [1650, 1670, 2253, 3373, 3457, 3529, 3591], "bonded_neighbours_Å": {"Si159": "H160 1.48, N134 1.69, Cl162 2.07, Cl161 2.08", "Cl161": "Si159 2.08", "N163": "H166 1.01, H164 1.01, H165 1.02", "H164": "N163 1.01"}, "bader_charges_e": {"Si159": 3.02, "Cl161": -0.8, "N163": -1.1, "H164": 0.35}, "gap_eV": {"r²SCAN+rVV10": 3.94, "HSE06-D3(BJ)": 4.46}, "dipole_e_Å": 0.27}, {"state": "intermediate 1", "is": "a minimum", "energy_eV": -0.22, "lengths_Å": {"Si159–N163": 2.05, "N163–H164": 1.02, "Si159–Cl161": 2.16, "H164–Cl161": 2.67}}, {"state": "intermediate 2", "is": "a minimum", "energy_eV": -0.15, "lengths_Å": {"Si159–N163": 1.9, "N163–H164": 1.02, "Si159–Cl161": 2.28, "H164–Cl161": 2.47}}, {"state": "saddle 2", "is": "a saddle", "energy_eV": -0.05, "lengths_Å": {"Si159–N163": 1.86, "N163–H164": 1.04, "Si159–Cl161": 2.87, "H164–Cl161": 2.16}, "angles_deg": {"H164–N163–Si159": 104, "Cl161–Si159–N163": 73}, "imaginary_wavenumber_per_cm": 77, "bonded_neighbours_Å": {"Si159": "H160 1.46, N134 1.66, N163 1.86, Cl162 2.11", "Cl161": "none", "N163": "H166 1.02, H164 1.04, H165 1.05, Si159 1.86", "H164": "N163 1.04"}, "bader_charges_e": {"Si159": 3.03, "Cl161": -0.78, "N163": -1.42, "H164": 0.48}, "gap_eV": {"r²SCAN+rVV10": 3.95, "HSE06-D3(BJ)": 4.46}, "dipole_e_Å": 0.28}, {"state": "intermediate 3", "is": "a minimum", "energy_eV": -0.07, "lengths_Å": {"Si159–N163": 1.83, "N163–H164": 1.08, "Si159–Cl161": 3.27, "H164–Cl161": 1.93}}, {"state": "intermediate 4", "is": "a minimum", "energy_eV": 0.0, "lengths_Å": {"Si159–N163": 1.82, "N163–H164": 1.16, "Si159–Cl161": 3.65, "H164–Cl161": 1.7}}, {"state": "saddle 3", "is": "a saddle", "energy_eV": 0.02, "lengths_Å": {"Si159–N163": 1.77, "N163–H164": 1.41, "Si159–Cl161": 3.73, "H164–Cl161": 1.46}, "angles_deg": {"H164–N163–Si159": 106, "Cl161–Si159–N163": 48}, "imaginary_wavenumber_per_cm": 45, "stiff_vibrations_per_cm": [1574, 2286, 3172, 3485, 3570], "bonded_neighbours_Å": {"Si159": "H160 1.47, N134 1.67, N163 1.77, Cl162 2.07", "Cl161": "H164 1.46", "N163": "H166 1.01, H165 1.02, Si159 1.77", "H164": "Cl161 1.46"}, "bader_charges_e": {"Si159": 3.07, "Cl161": -0.61, "N163": -1.47, "H164": 0.45}, "gap_eV": {"r²SCAN+rVV10": 3.84, "HSE06-D3(BJ)": 4.35}, "dipole_e_Å": 0.35}, {"state": "the path's end", "is": "a minimum", "energy_eV": 0.02, "lengths_Å": {"Si159–N163": 1.76, "N163–H164": 1.55, "Si159–Cl161": 3.8, "H164–Cl161": 1.4}, "stiff_vibrations_per_cm": [1559, 1582, 2272, 3189, 3496, 3583], "bonded_neighbours_Å": {"Si159": "H160 1.47, N134 1.67, N163 1.76, Cl162 2.08", "Cl161": "H164 1.40", "N163": "H166 1.01, H165 1.01, Si159 1.76", "H164": "Cl161 1.40"}, "bader_charges_e": {"Si159": 3.08, "Cl161": -0.55, "N163": -1.49, "H164": 0.42}, "gap_eV": {"r²SCAN+rVV10": 3.86, "HSE06-D3(BJ)": 4.37}, "dipole_e_Å": 0.35}, {"state": "the surface after the step", "is": "a minimum", "lengths_Å": {"Si159–N163": 1.7}, "stiff_vibrations_per_cm": [1571, 2214, 3298, 3570, 3668], "bonded_neighbours_Å": {"Si159": "H160 1.48, N134 1.68, N163 1.70, Cl162 2.09", "N163": "H166 1.01, H165 1.01, Si159 1.70"}, "bader_charges_e": {"Si159": 3.08, "N163": -1.58}, "gap_eV": {"r²SCAN+rVV10": 3.86, "HSE06-D3(BJ)": 4.35}, "band_edges_from_the_vacuum_eV": {"r²SCAN+rVV10": {"highest_filled": -4.5, "lowest_empty": -0.64}, "HSE06-D3(BJ)": {"highest_filled": -5.09, "lowest_empty": -0.75}}, "dipole_e_Å": 0.55}, {"state": "the leaving gas", "is": "a molecule of HCl", "lengths_Å": {"H164–Cl161": 1.28}, "stiff_vibrations_per_cm": [2972], "bonded_neighbours_Å": {"Cl161": "H164 1.28", "H164": "Cl161 1.28"}, "bader_charges_e": {"Cl161": -0.29, "H164": 0.29}, "homo_lumo_gap_eV": {"r²SCAN+rVV10": 7.77, "HSE06-D3(BJ)": 8.29}}]}, "structures": {"about": "Positions in Å of the reacting groups and the atoms that hold them, with the vacuum along +z. The slab is periodic in its plane, so two bonded atoms may be printed a cell apart. The minima and saddles are r²SCAN+rVV10's.", "the path's start": "N134 1.98 8.87 14.38; Si159 2.04 9.23 16.01; H160 3.03 10.26 16.38; Cl161 0.25 9.91 16.80; Cl162 2.50 7.50 17.03; N163 -2.34 6.42 16.76; H164 -2.13 5.64 16.15; H165 -1.48 6.96 16.83; H166 -2.51 6.04 17.68", "saddle 1": "N134 1.97 8.91 14.43; Si159 2.46 9.36 15.98; H160 3.54 10.36 15.81; Cl161 1.17 10.45 17.20; Cl162 3.48 7.88 17.01; N163 0.49 7.54 16.57; H164 -0.45 7.90 16.43; H165 0.56 6.66 16.05; H166 0.59 7.34 17.56", "saddle 2": "N134 2.02 8.84 14.35; Si159 2.15 8.78 16.00; H160 2.40 9.95 16.84; Cl161 -0.29 10.20 16.49; Cl162 3.83 7.59 16.47; N163 0.90 7.53 16.56; H164 0.03 8.07 16.65; H165 0.79 6.76 15.85; H166 1.13 7.10 17.46", "saddle 3": "N134 1.96 8.90 14.40; Si159 2.22 9.32 16.00; H160 2.20 10.77 16.24; Cl161 -1.10 10.61 17.12; Cl162 4.02 8.63 16.75; N163 0.95 8.60 17.01; H164 -0.08 9.56 17.08; H165 0.53 7.77 16.59; H166 1.21 8.38 17.96", "the path's end": "N134 1.96 8.90 14.41; Si159 2.19 9.32 16.01; H160 2.12 10.77 16.25; Cl161 -1.20 10.53 17.23; Cl162 4.03 8.72 16.75; N163 0.96 8.54 16.99; H164 -0.20 9.56 17.13; H165 0.55 7.72 16.56; H166 1.22 8.31 17.95"}, "run_times": ["search for the lowest product with the learned potential PET-MAD and D3(BJ), 2 runs (164 to 166 atoms): 471 to 706 s each on 16 vCPUs (AMD EPYC, Intel Xeon).", "first guesses at the step's saddles with the learned potential PET-MAD and D3(BJ), 3 runs (164 to 166 atoms): 487 to 856 s each on 16 vCPUs (AMD EPYC, Intel Xeon).", "relaxations with a learned potential, and not DFT, 4 runs (162 to 166 atoms): 20 to 59 s each on one shared H100.", "checks of the proposed structures with the learned potential PET-MAD and D3(BJ), 4 runs (164 to 166 atoms): 31 to 400 s each on 8 vCPUs (AMD EPYC, Intel Xeon).", "r²SCAN+rVV10 relaxation in our DFT code, with the learned potential PET-MAD choosing the steps, 19 runs (159 to 166 atoms): 33 to 79 s each on 16 vCPUs (AMD EPYC, Intel Xeon).", "r²SCAN+rVV10 single point in our DFT code, with a search for lower electronic states, 28 runs (159 to 166 atoms): 44 to 182 s each on 16 vCPUs (AMD EPYC, Intel Xeon).", "r²SCAN+rVV10 relaxation of a molecule in our DFT code, with the learned potential PET-MAD choosing the steps, 4 runs (2 to 5 atoms): 14 to 23 s each on 8 vCPUs (AMD EPYC, Intel Xeon).", "r²SCAN+rVV10 single point of a molecule in our DFT code, with a search for lower electronic states, 4 runs (2 to 5 atoms): 14 to 27 s each on 8 vCPUs (AMD EPYC).", "search for the step's paths with the learned potential PET-MAD and D3(BJ), 2 runs (166 atoms): 9,960 to 22,805 s each on 16 vCPUs (AMD EPYC).", "searches for saddles and their ends with a learned potential, and not DFT, 6 runs (166 atoms): 11 to 475 s each on one shared H100.", "turning groups about their bonds, with no energies, 2 runs: 4 s each on 4 vCPUs (AMD EPYC).", "r²SCAN+rVV10 search for saddles and their ends in our DFT code, with the learned potential PET-MAD choosing the steps, 2 runs (166 atoms): 9,165 to 10,197 s each on 16 vCPUs (AMD EPYC).", "rev-vdW-DF2 single point of a molecule in our DFT code, with a search for lower electronic states, 3 runs (2 to 4 atoms): 11 to 20 s each on 8 vCPUs (AMD EPYC).", "RPBE single point of a molecule in our DFT code, with a search for lower electronic states, 3 runs (2 to 4 atoms): 7 to 13 s each on 8 vCPUs (AMD EPYC).", "HSE06-D3(BJ) single point of a molecule in our DFT code, with a search for lower electronic states, 3 runs (2 to 4 atoms): 15 to 17 s each on 8 vCPUs (AMD EPYC).", "ωB97M-V single point of a molecule in our DFT code, with a search for lower electronic states, 3 runs (2 to 4 atoms): 38 to 48 s each on 8 vCPUs (AMD EPYC).", "rev-vdW-DF2 single point in our DFT code, with a search for lower electronic states, 4 runs (162 to 166 atoms): 46 to 63 s each on 16 vCPUs (AMD EPYC, Intel Xeon).", "RPBE single point in our DFT code, with a search for lower electronic states, 4 runs (162 to 166 atoms): 32 to 44 s each on 16 vCPUs (AMD EPYC).", "HSE06-D3(BJ) single point in our DFT code, with a search for lower electronic states, 4 runs (162 to 166 atoms): 12 to 18 s each on one H200.", "ωB97M-V single point in our DFT code, with a search for lower electronic states (162 atoms): 23 s on one H100.", "ωB97M-V single point in our DFT code, with a search for lower electronic states, 3 runs (164 to 166 atoms): 21 to 28 s each on one H200.", "r²SCAN+rVV10 force constants by finite differences in our DFT code, 10 runs (162 to 166 atoms): 371 to 637 s each on 16 vCPUs (AMD EPYC, Intel Xeon).", "r²SCAN+rVV10 force constants by finite differences in our DFT code, 3 runs (2 to 4 atoms): 32 to 47 s each on 8 vCPUs (AMD EPYC).", "rev-vdW-DF2 single points on 6 structures in our DFT code, with a search for lower electronic states (166 atoms): 772 s on 16 vCPUs (Intel Xeon).", "RPBE single points on 6 structures in our DFT code, with a search for lower electronic states (166 atoms): 184 s on 16 vCPUs (AMD EPYC).", "HSE06-D3(BJ) single points on 6 structures in our DFT code, with a search for lower electronic states (166 atoms): 77 s on one H200.", "ωB97M-V single points on 6 structures in our DFT code, with a search for lower electronic states (166 atoms): 122 s on one H200.", "single points of a molecule or a capped cluster in HSE06-D3(BJ), ωB97M-V, r²SCAN+rVV10, in a triple-zeta basis, in our DFT code, 9 runs (2 to 11 atoms): 4 to 14 s each on 8 vCPUs (AMD EPYC).", "CCSD(T) of a molecule or a capped cluster in a triple-zeta basis, with MP2 in a quadruple-zeta one, in our DFT code, 9 runs (2 to 11 atoms): 5 to 77 s each on 8 vCPUs (AMD EPYC)."]}